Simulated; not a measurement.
{"film": "amorphous TiO₂", "guest": "Cu", "method": "Plane-wave PAW DFT in our DFT code, at Γ, in fixed periodic cells with one added atom of the guest. Many starts were proposed by a learned potential, and r²SCAN found every structure here, with a cutoff of 330 eV, coarse grids and a held total spin. Energies are single points at those structures, with a free spin and the program's search for lower electronic states, in r²SCAN, r²SCAN+rVV10 and PBEsol at 570 eV, and in HSE06 and DD-PBE0 at 510 eV. (The cutoffs are smooth, and the program's warnings quote their upper ends, 10% higher.) Another method may prefer another site, spin or path than r²SCAN's. DD-PBE0 is PBE0 with 1/ε∞ of exact exchange, here 0.18. A full shell with a wide gap was tested for a magnetic state only in r²SCAN. There is no spin–orbit coupling, and no thermal or zero-point term. A cell's highest filled and lowest empty Kohn–Sham levels are given where they lie at the guest, shifted for its images, which can put them outside the gap.", "cells": "The film is modelled by 6 periodic cells, with no surface, which were chosen from 8 for a low energy and a wide gap. First the learned potential PET-MAD-S 1.6 quenched them from the melt at a median rate of about 50 K/ps, with springs to keep hot anions from pairing. r²SCAN, in an earlier build of our DFT code, then aged each by keeping whichever of over 100 local disturbances lowered it, and r²SCAN+rVV10 relaxed it to zero stress. This record uses 3 of them.", "check_against_measurements": "We found no measured energy of solution or charge level to check these against. Ten ions' bonds in silica, two silicate glasses and As₂Se₃ were a mean of 3.7% from those in X-ray absorption, and mostly too long, which missed our mark of 3%. The measured ions have compensating charges nearby, which these lack, and six are in a glass of another composition.", "known_errors": "Cells scatter by a median 0.14 eV, and in 10 trials another seed's first search moved the stablest energy by a mean of 0.15 eV (each about 6% of a typical one), and at worst by 0.65 eV. In cells four times as large, 9 energies at charge +1 moved by a mean of 0.02 eV (about 1%), 16 at +2 by 0.10 eV (2%), and 10 at higher charges by 0.25 eV (5%), and at worst by 0.53 eV. About a tenth of charged sites have a potential that is centred away from the guest, and can be further off. VASP's r²SCAN, at the same structures, differed from 21 energies of solution by a mean of 0.04 eV (1.5%). A search twice as hard found a site over 0.1 eV lower for 16 of 81 charges, and ended that much higher for 3. Real films have rarer and deeper sites, and other defects, than a few small cells do, and their density may differ.", "film_alone": {"atoms_in_a_cell": {"O": 72, "Ti": 36}, "density_g_per_cm3": 3.83, "r²SCAN_permittivity_at_Γ_as_a_median_of_three_cells": {"static": 33.0, "optical": 5.44}, "gap_at_Γ_eV": {"r²SCAN": 3.01, "r²SCAN+rVV10": 3.01, "PBEsol": 2.63, "HSE06": 4.2, "DD-PBE0": 4.3}}, "definitions": "An energy of solution is that of moving one atom from its own crystal (fcc Cu, relaxed in each semilocal method on a dense mesh), or from the vacuum, to the lowest site found in a cell. Any electrons go to or from the middle of that method's gap. A real contact sets another Fermi level, and each eV higher adds the charge × 1 eV, so a negative energy needn't mean that the metal dissolves. A charge is the whole cell's, and needn't be the guest's oxidation state. Its images are corrected by Kumagai and Oba's scheme. Charges from −1 to +2 were tried. A learned potential relaxed over 100 starts in a cell, in its voids and its bonds, and at each charge r²SCAN relaxed the lowest few and some others. In cell 1 r²SCAN also started from low sites found there for Ge and Rh. In cell 2 r²SCAN also started from low sites found there for Ge, Rh and Pd. In cell 3 r²SCAN also started from low sites found there for Pt, Li and Au. The guest replaces no atom, so a slow reaction with the film could end lower. A charge has values only if r²SCAN leaves no loose electron, hole or spin in the film in at least half of the cells, though the film's own bonds may take up or give a pair of electrons. A level under 0 or over the gap lies in a band. Two of the film's atoms count as bonded up to 0.33 Å over their covalent radii's sum, unless both are Si, Ge, B or P and they share two or more N, O or C neighbours. A bond is listed as broken or made only if their distance also changes by over 0.5 Å, and a metal's contacts with metals, Si or Ge aren't listed.", "stablest_charge_at_mid-gap": {"r²SCAN": "+2", "r²SCAN+rVV10": "+2", "PBEsol": "+2", "HSE06": "+2", "DD-PBE0": "+2"}, "its_mean_energy_of_solution_eV": {"from_its_crystal": {"r²SCAN": -0.82, "r²SCAN+rVV10": -0.92, "PBEsol": -0.27}, "from_the_free_atom": {"r²SCAN": -4.72, "r²SCAN+rVV10": -5.06, "PBEsol": -4.35, "HSE06": -4.27, "DD-PBE0": -4.06}}, "references'_moments_μB": {"the_free_atom": 1.0}, "mean_charge_levels_over_the_valence_edge_eV": {"r²SCAN": {"+2/+1": 1.83}, "r²SCAN+rVV10": {"+2/+1": 1.83}, "PBEsol": {"+2/+1": 1.35}, "HSE06": {"+2/+1": 2.67}, "DD-PBE0": {"+2/+1": 2.53}}, "methods_agree_on": {"the_stablest_charge": true, "the_sign_from_its_crystal": true, "the_sign_from_the_free_atom": true}, "by_charge": {"+1": {"mean_from_its_crystal_eV": {"r²SCAN": -0.5, "r²SCAN+rVV10": -0.59, "PBEsol": -0.24}, "mean_from_the_free_atom_eV": {"r²SCAN": -4.4, "r²SCAN+rVV10": -4.73, "PBEsol": -4.32, "HSE06": -3.71, "DD-PBE0": -3.68}, "r²SCAN_lowest_sites": {"cell 1": {"from_its_crystal_eV": -0.53, "charge_correction_in_that_eV": 0.05, "film's_bonds_changed": "none", "neighbours_Å": "O 1.83, O 1.84", "guest's_Bader_charge_e": 0.82, "cell's_moment_μB": 0, "highest_filled_level": {"over_the_film's_valence_edge_eV": 1.16, "share_on_the_guest": 0.8}, "atoms_within_3.6_Å_of_the_guest_xyz": "O 0.50 -0.45 1.71; O -0.57 0.08 -1.75; O 1.91 2.18 0.13; Ti -0.47 -1.67 -2.35; O -1.98 -0.32 2.30; O 2.12 -2.27 0.59; O -2.79 1.40 0.53; O 2.77 0.25 -1.53; O 1.40 -2.02 -2.11; O -0.60 -3.04 -1.05; O -1.07 -2.77 1.44; Ti 2.03 -1.44 2.21; Ti -0.29 0.11 3.32; Ti -1.47 1.49 -2.68; O -0.39 3.27 1.35; O -1.47 2.97 -1.35; O 1.09 1.67 2.99"}, "cell 2": {"from_its_crystal_eV": -0.65, "charge_correction_in_that_eV": 0.02, "film's_bonds_changed": {"broken": {"Ti–O": 2}, "made": {"Ti–O": 1}}, "neighbours_Å": "O 1.93, O 1.99, O 2.14, O 2.18", "guest's_Bader_charge_e": 0.91, "cell's_moment_μB": 0, "highest_filled_level": {"over_the_film's_valence_edge_eV": 2.14, "share_on_the_guest": 0.72}, "atoms_within_3.6_Å_of_the_guest_xyz": "O -0.19 -0.50 -1.85; O 0.48 1.02 1.64; O 1.27 -1.71 0.07; O -1.65 -0.65 1.27; O 0.01 2.75 -0.61; O 2.80 0.41 0.29; O -1.23 -2.66 -0.78; Ti -0.06 2.90 1.12; Ti -1.56 0.54 2.64; O 1.57 1.44 -2.32; Ti 2.93 -1.17 -0.68; O -1.85 2.14 1.57; Ti 2.29 0.72 2.22; O -1.80 1.62 -2.27; Ti 0.46 -3.30 0.10; Ti 1.06 -0.15 -3.21; Ti -2.30 -2.35 0.81; Ti -1.30 -1.92 -2.49; Ti -0.15 2.54 -2.50"}, "cell 3": {"from_its_crystal_eV": -0.32, "charge_correction_in_that_eV": 0.04, "film's_bonds_changed": "none", "neighbours_Å": "O 1.91, O 2.00, O 2.05, O 2.16", "guest's_Bader_charge_e": 0.88, "cell's_moment_μB": 0, "highest_filled_level": {"over_the_film's_valence_edge_eV": 1.72, "share_on_the_guest": 0.7}, "atoms_within_3.6_Å_of_the_guest_xyz": "O 0.62 -0.34 1.77; O -1.54 0.59 -1.13; O 1.33 0.70 -1.39; O -1.02 -1.84 -0.52; O 1.91 -1.80 0.17; O -2.60 -0.04 1.31; Ti -1.85 -1.14 -1.99; O 0.82 2.88 0.19; Ti 2.97 -0.26 -0.77; Ti 1.06 -2.17 1.92; Ti -2.80 1.31 -0.06; Ti 1.72 1.08 2.37; Ti -2.29 -1.96 0.84; O 3.03 0.62 0.98; Ti 0.95 2.63 -1.66; Ti 0.92 0.14 -3.29; O -1.99 2.64 0.86; O 0.09 2.06 2.82; O -0.55 -3.09 1.56; O -0.64 -0.99 -3.35; O -0.05 1.77 -3.13"}}}, "+2": {"mean_from_its_crystal_eV": {"r²SCAN": -0.82, "r²SCAN+rVV10": -0.92, "PBEsol": -0.27}, "mean_from_the_free_atom_eV": {"r²SCAN": -4.72, "r²SCAN+rVV10": -5.06, "PBEsol": -4.35, "HSE06": -4.27, "DD-PBE0": -4.06}, "r²SCAN_lowest_sites": {"cell 1": {"from_its_crystal_eV": -0.65, "charge_correction_in_that_eV": 0.14, "film's_bonds_changed": "none", "neighbours_Å": "O 1.81, O 1.86, O 1.98, O 2.36", "guest's_Bader_charge_e": 1.21, "cell's_moment_μB": 1.0, "guest's_Hirshfeld_moment_μB": 0.65, "highest_filled_level": {"over_the_film's_valence_edge_eV": 0.06, "share_on_the_guest": 0.31}, "lowest_empty_level": {"over_the_film's_valence_edge_eV": 1.74, "share_on_the_guest": 0.6}, "atoms_within_3.6_Å_of_the_guest_xyz": "O 1.28 -1.02 -0.78; O -1.16 1.21 0.81; O -0.28 1.22 -1.53; O 1.72 1.54 0.48; O -0.48 -0.72 2.64; O -0.92 -2.15 -1.59; O 2.05 -1.08 1.68; Ti -1.93 1.90 -1.11; Ti 0.52 2.93 0.14; Ti -1.73 0.57 2.43; Ti 3.03 0.12 0.41; Ti 0.92 -1.95 -2.42; O 0.33 -3.10 0.98; O -2.01 -2.47 1.09; Ti 2.10 -2.61 0.38; O 1.04 -0.23 -3.27; Ti 1.17 1.71 -2.87; Ti -0.97 -3.41 -0.26"}, "cell 2": {"from_its_crystal_eV": -1.11, "charge_correction_in_that_eV": 0.17, "film's_bonds_changed": "none", "neighbours_Å": "O 1.91, O 1.95, O 2.05, O 2.10, O 2.45", "guest's_Bader_charge_e": 1.27, "cell's_moment_μB": 1.0, "guest's_Hirshfeld_moment_μB": 0.67, "highest_filled_level": {"over_the_film's_valence_edge_eV": 0.1, "share_on_the_guest": 0.54}, "lowest_empty_level": {"over_the_film's_valence_edge_eV": 1.88, "share_on_the_guest": 0.6}, "atoms_within_3.6_Å_of_the_guest_xyz": "O -0.41 -0.63 -1.76; O 0.34 0.71 1.79; O 1.05 -1.75 0.15; O -0.19 2.05 -0.43; O -1.81 -0.86 1.41; O 2.00 0.44 -1.68; O 2.77 0.15 0.65; Ti -0.21 2.68 1.29; Ti 2.77 -1.22 -0.66; Ti 1.03 -0.50 -2.97; O -1.39 -2.83 -0.67; Ti -1.67 0.26 2.80; Ti 2.17 0.46 2.42; O -1.95 1.96 1.85; Ti -0.55 2.44 -2.29; Ti 0.32 -3.41 0.21; O -2.05 1.35 -2.42; Ti -1.49 -2.14 -2.37"}, "cell 3": {"from_its_crystal_eV": -0.7, "charge_correction_in_that_eV": 0.15, "film's_bonds_changed": "none", "neighbours_Å": "O 1.94, O 1.96, O 1.99, O 2.00, O 2.13", "guest's_Bader_charge_e": 1.23, "cell's_moment_μB": 1.0, "guest's_Hirshfeld_moment_μB": 0.64, "highest_filled_level": {"over_the_film's_valence_edge_eV": 0.29, "share_on_the_guest": 0.54}, "lowest_empty_level": {"over_the_film's_valence_edge_eV": 1.92, "share_on_the_guest": 0.57}, "atoms_within_3.6_Å_of_the_guest_xyz": "O 0.04 -1.13 -1.57; O -0.50 1.55 1.09; O 1.28 1.27 -0.83; O -1.98 -0.24 -0.11; O 1.79 -1.04 0.52; O -1.15 -0.53 2.44; Ti -1.77 -0.41 -2.07; O -1.03 -2.58 0.38; Ti 2.81 0.36 0.01; Ti -1.99 2.02 0.04; O -1.67 1.58 -1.82; Ti -2.25 -1.50 1.36; Ti 0.06 -3.12 -1.10; Ti 1.03 3.02 -1.07; Ti -1.05 1.49 2.93; O 1.85 -0.19 2.92; O 2.67 1.79 1.30"}}}}, "charges_with_no_value": {"−1": "In r²SCAN an electron lies in the film, away from the guest, in most or all of the cells.", "0": "In r²SCAN an electron lies in the film, away from the guest, in most or all of the cells."}, "run_times": ["the guest's starting places, by geometry alone, 3 runs: 8 to 9 s each on 4 vCPUs (AMD EPYC).", "relaxations with a learned potential, and not DFT, 24 runs (109 atoms): 6 to 22 s each on one shared H100.", "relaxations at each charge, in r²SCAN at the searches' cutoff, in our DFT code, 3 runs (109 atoms): 61 to 79 s each on one H200.", "relaxations at each charge, in r²SCAN at the searches' cutoff, in our DFT code, 6 runs (109 atoms): 131 to 526 s each on 4 vCPUs (AMD EPYC, AMD EPYC 9755).", "single points in r²SCAN, then r²SCAN+rVV10, then PBEsol, with the search for lower states, in our DFT code, 9 runs (108 to 109 atoms): 77 to 341 s each on 8 vCPUs (AMD EPYC, AMD EPYC 9755, Intel Xeon).", "single points in HSE06, then DD-PBE0, with the search for lower states, in our DFT code, 8 runs (108 to 109 atoms): 14 to 42 s each on one H200.", "relaxations of the film with the guest taken out, in r²SCAN at the searches' cutoff, in our DFT code, 4 runs (108 atoms): 93 to 154 s each on 4 vCPUs (AMD EPYC, AMD EPYC 9755).", "single points in r²SCAN, with the search for lower states, in our DFT code (108 atoms): 71 s on 8 vCPUs (AMD EPYC 9755).", "single points in HSE06, then DD-PBE0, with the search for lower states, in our DFT code (109 atoms): 64 s on one H100.", "the free atom in r²SCAN, in our DFT code (1 atoms): 21 s on 8 vCPUs (AMD EPYC).", "the free atom in r²SCAN+rVV10, in our DFT code (1 atoms): 31 s on 8 vCPUs (AMD EPYC).", "the free atom in PBEsol, in our DFT code (1 atoms): 10 s on 8 vCPUs (AMD EPYC).", "the free atom in HSE06, in our DFT code (1 atoms): 35 s on 8 vCPUs (AMD EPYC).", "the free atom in DD-PBE0, in our DFT code (1 atoms): 28 s on 8 vCPUs (AMD EPYC).", "the guest's own crystal, relaxed in r²SCAN, in our DFT code (1 atoms): 8 s on 8 vCPUs (AMD EPYC).", "the guest's own crystal, relaxed in r²SCAN+rVV10, in our DFT code (1 atoms): 10 s on 8 vCPUs (AMD EPYC).", "the guest's own crystal, relaxed in PBEsol, in our DFT code (1 atoms): 7 s on 8 vCPUs (AMD EPYC)."]}